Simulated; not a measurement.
{"formula": "Li3HoSb2", "space_group": "P-3m1", "property": "point defect", "of": {"defect": "Zr on Ho's site"}, "method": {"name": "r²SCAN supercell at one k-point, searched from several starting structures in PBEsol, corrected for its size, and set against HSE06's band edges", "program": "VASP 6.6.1, with our DFT code for the band edges and the permittivity, and pydefect 0.10.1 for the correction", "known_error": "Twenty donors' levels were 0.15 eV from measured ones on average, but the seven deeper than 0.1 eV were 0.4 off and the worst 1.4; formation energies were 0.5 eV off for Schottky and Frenkel pairs, nearly all in halides, and a like calculation of neutral oxygen vacancies was 0.8 eV off; those tests had no host whose gap r²SCAN closes."}, "notes": ["Charges from +1 to −1 were calculated, in a supercell of 54 atoms whose images lie 10.6 Å apart. There, at one mean-value k-point, away from Γ, VASP relaxed ten defect structures with PBEsol, and then, with r²SCAN, the best at each charge that the defect held. A relaxation stops, often at its first step in the second functional, once it is predicted to gain under 4 meV more in the first or 8 meV in the second, and that gain is counted. One that runs out of steps may have up to 50 meV left. The size correction (after Kumagai and Oba) uses a static permittivity of 24 to 27 by axis, from our DFT code's perturbation theory with r²SCAN. That functional gives this crystal next to no gap, so the permittivity is a rough one, from a coarse k-mesh that avoids the points of high symmetry.", "The remaining notes are on the crystal's structure and ground state.", "Ho is calculated as trivalent, with its 4f electrons held in the core, so their moment and levels are left out. Its PAW file is pslibrary's, regenerated with an added f projector that was set by agreement with VASP.", "The ground state's values with spin–orbit coupling are our DFT code's without it, plus the changes that VASP finds in r²SCAN, since our DFT code can't add it with our PAW files that hold 4f electrons in the core."], "caution": "Some of these results are doubtful; see the notes after them.", "values": {"host_band_gap_eV": 0.14, "stable_charges": [0], "transition_levels": [], "formation_energy_with_fermi_level_at_valence_band_top_eV": {"+1": 0.6, "0": 0.59, "-1": 1.06}, "formation_energy_with_fermi_level_in_mid_gap_eV": 0.59, "growth_for_these_energies": {"favours_the_defect": "most", "chemical_potentials_from_elements_at_0_K_eV": {"Zr": -0.91, "Ho": -2.08}, "in_equilibrium_with": ["solid Li₃Sb from the Materials Project", "solid ZrSb from the Materials Project"]}, "unpaired_electrons_outside_4f_shells": {"0": 1}}, "structure": {"cell": {"a": 4.519, "c": 7.15}, "sites": [["Li", "1a", 0, 0, 0], ["Li", "2d", "1/3", "2/3", 0.1478], ["Ho", "1b", 0, 0, 0.5], ["Sb", "2d", "1/3", "2/3", 0.7469]], "relaxed_in": "r²SCAN", "starting_structure": "a calculated one from the Materials Project"}, "ground_state": {"method": "r²SCAN", "program": "our DFT code", "energy_above_hull_meV_per_atom": 0, "magnetic_order_without_4f_moments": "none"}, "notes_on_the_results": {"notes": ["Aligned by the mean electrostatic potential, HSE06's valence-band top lies 0.13 eV below r²SCAN's, and its conduction-band bottom 0.01 eV below r²SCAN's, whose gap is 0.02 eV with the supercell's settings. Since its bands meet or nearly do, r²SCAN's edges needn't be the same states as HSE06's, so whatever rests on them is rough. Spin–orbit coupling is left out, and may narrow that gap by up to a few tenths of an eV. The 4f electrons of Ho are held in the core, so any band edge, level or trapping that they would bring is left out. Unless it is said below, a deep level stays put while those edges move, so its depth changes by that edge's shift.", "The defect is neutral at every Fermi level, with no level in the gap. No positive state was found to be stable in the gap (though the crossing (+1/0) lies only 0.01 eV inside the valence band). No negative state was found to be stable in the gap (though the crossing (0/−1) lies only 0.33 eV inside the conduction band).", "At a charge of 0, with one unpaired electron and 68% of the atoms' spin on one Zr, it has 6 Sb at 3.05 to 3.10 Å and 8 Li at 3.51 to 3.61 Å, where Ho had 6 Sb at 3.15 Å and 8 Li at 3.57 to 3.63 Å.", "Where Zr has a partly filled d or f shell, its levels are less sure, since r²SCAN misplaces such a shell. Not every starting structure settled in the search for a distortion that traps an electron at a charge of +1, so a lower state at a charge of 0 may have been missed. At a charge of −1 the extra electrons spread widely from each of the search's usual starting structures that settled in PBEsol, whose conduction band lies too low. So four distorted starting structures were relaxed again at a k-point where that band lies 0.09 eV higher. None gave a settled structure with those electrons localised in the gap. A DX centre isn't ruled out.", "At a charge of −1, where it isn't stable, the last carriers may be the band's own, which only so small a cell holds near the defect. Only the nearest neighbours are listed, so longer bonds may be left out.", "The remaining notes are on the crystal's structure and ground state.", "The ground state's bands, in r²SCAN, touch or overlap only slightly, and that functional can close a real gap."]}, "run_times": {"this_property": ["Our DFT code, r²SCAN single point, 2 runs (6 atoms): 8 s (100 k-points) and 14 s (384 k-points) on 4 vCPUs (Intel Xeon).", "Our DFT code, HSE06 single point with band energies (6 atoms, 144 k-points, bands at 3 k-points): 39 s on 16 vCPUs (Intel Xeon).", "Our DFT code, r²SCAN single point with band energies (6 atoms, 196 k-points, bands at 4 k-points): 10 s on 4 vCPUs (Intel Xeon).", "Our DFT code, r²SCAN DFPT permittivity and Born charges with their ground state (6 atoms, 75 k-points): 3.1 min on 4 vCPUs (Intel Xeon).", "Our DFT code, r²SCAN DFPT Γ-point phonons with their ground state (6 atoms, 75 k-points): 7.6 min on 4 vCPUs (Intel Xeon).", "pydefect, finite-size charge corrections, 10 runs: 2 s each on 4 vCPUs (Intel Xeon), summing to 20 s.", "Its runs, timed or not, include those on the perfect crystal, and any on an element, but not those behind its hull of competing phases."]}}